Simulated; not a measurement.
{"formula": "MgPd5Ag2", "space_group": "I4/mmm", "property": "relaxed structure and formation energy", "method": {"name": "r²SCAN", "program": "dft", "known_error": "On alloys and other crystals with few anions or none in our tests, it missed measured formation enthalpies by 0.05 eV per atom and volumes by 1.5% on average. Its competing phases and elements may have used one too. Put on one zero, their energies agreed within 0.13 meV per atom in nine of ten, but about one magnetic run in fifty ended in another state."}, "notes": ["A learned potential took the relaxation's first steps, and DFT finished it. No distortion of lower symmetry was looked for, except any that an order of spins or orbitals brings, so the crystal may be unstable against one.", "The hull is built from a list of measured and predicted phases of these elements, in the same method. Most of those were relaxed by a learned potential and then loosely by DFT, which in a few left the potential's cell as it was.", "In our tests the cohesive energies of 22 transition metals missed by 0.4 eV per atom on average, and a compound carries its elements' errors in proportion.", "The states at the Fermi level are averaged over about 0.1 eV.", "A label such as Pd1 counts that element's sites, in the structure's order.", "The formation energy is relative to hcp Mg, fcc Pd (ferromagnetic in r²SCAN, unlike the real metal; the moments lower that metal by about 10 meV per Pd atom) and fcc Ag.", "Our list of phases has no other structure of this formula, so none was compared."], "values": {"formation_energy_eV_per_atom": -0.267, "energy_above_hull_meV_per_atom": 7, "cohesive_energy_eV_per_atom": 3.76, "band_gap_eV": 0.0, "states_at_fermi_level_per_eV_per_atom": 0.71, "unenhanced_sommerfeld_coefficient_mJ_per_K2_per_mol_of_atoms": 1.68, "density_g_per_cm3": 10.28, "volume_Å3_per_atom": 15.6, "magnetic_order": "none", "dimensions_of_bonding": 3, "is_polar": false, "nearest_neighbours_Å": {"Mg–Pd": 2.77, "Pd–Pd": 2.77, "Ag–Ag": 2.79}, "neighbours": {"Mg": "12 Pd (8 at 2.77 and 4 at 2.79 Å) [cuboctahedron]", "Pd1": "8 Pd at 2.77 Å and 4 Mg at 2.79 Å [cuboctahedron]", "Pd2": "2 Mg at 2.77 Å, 6 Pd (2 at 2.77 and 4 at 2.79 Å) and 4 Ag at 2.85 Å [cuboctahedron]", "Ag": "4 Ag at 2.79 Å and 8 Pd at 2.85 Å [cuboctahedron]"}, "shortest_distances_of_other_pairs_Å": {"Mg–Mg": 3.95, "Mg–Ag": 3.99}, "lowest_mixture_of_other_formulas": [{"formula": "PdAg", "space_group": "R-3m", "share_of_atoms": 0.5, "formation_energy_eV_per_atom": -0.076, "structure_is_from": "the Materials Project"}, {"formula": "MgPd3", "space_group": "I4/mmm", "share_of_atoms": 0.5, "formation_energy_eV_per_atom": -0.471, "structure_is_from": "the Materials Project"}], "energy_above_that_mixture_meV_per_atom": 7}, "structure": {"cell": {"a": 3.95, "c": 15.99}, "sites": [["Mg", "2a", 0, 0, 0], ["Pd", "2b", 0, 0, 0.5], ["Pd", "8g", 0, 0.5, 0.1216], ["Ag", "4e", 0, 0, 0.2498]], "relaxed_in": "r²SCAN", "before_relaxation": {"source": "a calculated one from the Alexandria database", "space_group": "I4/mmm", "cell": {"a": 3.996, "c": 16.107}, "sites": [["Mg", "2a", 0, 0, 0], ["Pd", "2b", 0, 0, 0.5], ["Pd", "8g", 0, 0.5, 0.1211], ["Ag", "4e", 0, 0, 0.2498]]}}, "notes_on_the_results": {"notes": ["The relaxed crystal is itself among the listed phases, one from Alexandria.", "No lower state came from starting with parallel or opposed spins. The first, coarse run had moments, which died in the relaxation."]}, "run_times": {"relaxation_and_ground_state": ["The learned potential PET-MAD, first guess at the structure, which DFT may not use (8 atoms): 11 s on 4 vCPUs (AMD EPYC).", "r²SCAN single point, 11 runs (8 atoms): from 8 s (243 k-points, light settings) to 21 s (243 k-points, spin-polarised, light settings) on 4 vCPUs (AMD EPYC), summing to 2.7 min.", "r²SCAN single point (16 atoms, 196 k-points, spin-polarised, light settings): 15 s on 16 vCPUs (AMD EPYC).", "r²SCAN relaxation, 2 runs (8 atoms, 400 k-points, spin-polarised, 7 steps): 12 to 19 s each on 16 vCPUs (AMD EPYC).", "r²SCAN single point with band energies (8 atoms, 400 k-points, bands at 172 k-points): 25 s on 4 vCPUs (AMD EPYC).", "Together these used 25 vCPU-minutes."]}}